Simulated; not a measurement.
{"formula": "CaLaAuSi3", "space_group": "Fmmm", "property": "Bader charges", "method": {"name": "r²SCAN, with Bader's analysis of the density", "program": "our DFT code", "known_error": "In our tests on over 100 crystals, our DFT code's and VASP's mean charges of an element differed by 0.01 e in the median, and by about 0.3 e at most, in perchlorates, where our DFT code's match a calculation with all the electrons."}, "notes": ["Sites are numbered by element in the order of the structure's list, and are given only where an element's atoms differ by 0.05 e or more.", "A Bader charge is not an oxidation state: in a salt it's usually smaller, and in an alloy it also counts how the atoms share the space.", "Our own script averages the atoms' charges, and gives any maximum of the density on a bond between two like atoms of a non-metal or metalloid to those atoms.", "Electrons between the atoms, as in an electride, count as an atom's unless the density has a maximum there.", "The values leave out spin–orbit coupling."], "structure": {"cell": {"a": 8.33, "b": 8.891, "c": 14.271}, "sites": [["Ca", "8h", 0, 0.248, 0], ["La", "8f", 0.25, 0.25, 0.25], ["Au", "8i", 0, 0, 0.3372], ["Si", "8i", 0, 0, 0.1645], ["Si", "16n", 0.245, 0, 0.082]], "relaxed_in": "r²SCAN", "starting_structure": "a calculated one from the Open Quantum Materials Database"}, "values": {"mean_charges_e": {"Ca": 1.41, "La": 1.54, "Au": -1.52, "Si": -0.48}, "charges_of_unlike_sites_e": {"Si1": -0.55, "Si2": -0.44}, "mean_basin_volumes_Å3": {"Ca": 14.3, "La": 22.4, "Au": 28.2, "Si": 22.4}}, "ground_state": {"method": "r²SCAN", "program": "our DFT code", "energy_above_hull_meV_per_atom": 41, "magnetic_order": "none"}, "notes_on_the_results": {"notes": ["The remaining notes are on the crystal's structure and ground state.", "The crystal lies 41 meV per atom above another structure of this formula, one from OQMD in space group Fmmm too but with its atoms arranged differently."]}, "run_times": {"this_property": ["Our DFT code, r²SCAN single point with Bader charges (12 atoms, 360 k-points): 16 s on 16 vCPUs (Intel Xeon)."]}}